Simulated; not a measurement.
{"formula": "Ti5VC3", "space_group": "C2/m", "property": "relaxed structure and formation energy", "method": {"name": "r²SCAN", "program": "dft", "known_error": "On alloys and other crystals with few anions or none in our tests, it missed measured formation enthalpies by 0.05 eV per atom and volumes by 1.5% on average. Its competing phases and elements may have used any of our builds. Put on one zero, their energies agreed within 0.13 meV per atom in nine of ten, but about one magnetic run in fifty ended in another state."}, "notes": ["A learned potential took the relaxation's first steps, and DFT finished it. No distortion of lower symmetry was looked for, except any that an order of spins or orbitals brings, so the crystal may be unstable against one.", "The hull is built from a list of measured and predicted phases of these elements, in the same method. Most of those were relaxed by a learned potential and then loosely by DFT, which in a few left the potential's cell as it was.", "In our tests the cohesive energies of 22 transition metals missed by 0.4 eV per atom on average, and a compound carries its elements' errors in proportion.", "The states at the Fermi level are averaged over about 0.1 eV.", "A label such as Ti1 counts that element's sites, in the structure's order.", "The formation energy is relative to ω-Ti (lower in r²SCAN than its usual form), bcc V and graphite.", "Our list of phases has no other structure of this formula, so none was compared."], "values": {"formation_energy_eV_per_atom": -0.697, "energy_above_hull_meV_per_atom": 58, "cohesive_energy_eV_per_atom": 6.36, "band_gap_eV": 0.0, "states_at_fermi_level_per_eV_per_atom": 0.57, "unenhanced_sommerfeld_coefficient_mJ_per_K2_per_mol_of_atoms": 1.35, "density_g_per_cm3": 4.72, "volume_Å3_per_atom": 12.74, "magnetic_order": "none", "dimensions_of_bonding": 3, "is_polar": false, "nearest_neighbours_Å": {"V–C": 2.05, "Ti–C": 2.08}, "neighbours": {"Ti1": "3 C (2 at 2.11 and 1 at 2.12 Å), 9 Ti at 2.88 to 3.09 Å and 2 V at 2.95 Å", "Ti2": "3 C (2 at 2.08 and 1 at 2.10 Å), 2 V at 2.80 and 3.05 Å and 9 Ti (6 at 2.97, 2 at 2.99 and 1 at 3.08 Å)", "Ti3": "3 C (1 at 2.08, 1 at 2.10 and 1 at 2.12 Å), 10 Ti at 2.78 to 3.08 Å and 1 V at 3.17 Å", "Ti4": "3 C (1 at 2.11 and 2 at 2.12 Å), 10 Ti (8 at 2.88 to 3.11 and 2 at 3.49 to 3.56 Å) and 3 V (2 at 2.96 and 1 at 2.98 Å)", "V": "3 C (1 at 2.05, 1 at 2.06 and 1 at 2.07 Å) and 11 Ti at 2.80 to 3.17 Å", "C1 and C2": "2 V at 2.06 to 2.07 Å and 4 Ti at 2.08 to 2.12 Å [CV₂Ti₄ octahedron, angles 85 to 95°]", "C3": "1 V at 2.05 Å and 5 Ti (2 at 2.10 and 3 at 2.12 Å) [CVTi₅ octahedron, angles 82 to 99°]", "C4": "6 Ti (2 at 2.08 and 4 at 2.11 Å) [CTi₆ octahedron, angles 86 to 94°]"}, "lowest_mixture_of_other_formulas": [{"formula": "Ti3C2", "space_group": "Fddd", "share_of_atoms": 0.833, "formation_energy_eV_per_atom": -0.903, "structure_is_from": "Alexandria"}, {"formula": "TiV2", "space_group": "I4/mmm", "share_of_atoms": 0.167, "formation_energy_eV_per_atom": -0.016, "structure_is_from": "Alexandria"}], "energy_above_that_mixture_meV_per_atom": 58}, "structure": {"cell": {"a": 9.318, "b": 7.111, "c": 7.593, "beta": 114.23}, "sites": [["Ti", "4g", 0, 0.2978, 0], ["Ti", "4i", 0.232, 0, 0.0309], ["Ti", "4i", 0.4369, 0, 0.6369], ["Ti", "8j", 0.1684, 0.2022, 0.6648], ["V", "4i", 0.0955, 0, 0.2973], ["C", "2a", 0, 0, 0], ["C", "2c", 0, 0, 0.5], ["C", "4i", 0.3264, 0, 0.334], ["C", "4i", 0.3336, 0, 0.8327]], "relaxed_in": "r²SCAN", "before_relaxation": {"source": "a calculated one from the Alexandria database", "space_group": "C2/m", "cell": {"a": 9.348, "b": 7.135, "c": 7.62, "beta": 114.25}, "sites": [["Ti", "4g", 0, 0.2976, 0], ["Ti", "4i", 0.2323, 0, 0.0312], ["Ti", "4i", 0.4372, 0, 0.6373], ["Ti", "8j", 0.1686, 0.2024, 0.6645], ["V", "4i", 0.0954, 0, 0.2976], ["C", "2a", 0, 0, 0], ["C", "2c", 0, 0, 0.5], ["C", "4i", 0.3267, 0, 0.3343], ["C", "4i", 0.3335, 0, 0.833]]}}, "notes_on_the_results": {"notes": ["Through their 3 C, Ti1 and Ti3 each share an edge with 1 Ti, and corners with 11 Ti (Ti–C–Ti 89 to 180°) and 2 V. Through its 3 C, Ti2 shares an edge with 1 V, and corners with 12 Ti (Ti–C–Ti 90 to 180°) and 1 V. Through its 3 C, Ti4 shares an edge with 1 Ti, and corners with 10 Ti (Ti–C–Ti 89 to 180°) and 3 V. Through its 3 C, V shares an edge with 1 Ti, and corners with 11 Ti and 2 V (V–C–V 180°).", "No lower state came from starting with parallel or opposed spins."]}, "run_times": {"relaxation_and_ground_state": ["The learned potential PET-OMat, first guess at the structure, which DFT may not use (18 atoms): 12 s on 4 vCPUs (AMD EPYC).", "r²SCAN single point, 8 runs (18 atoms): from 11 s (144 k-points, light settings) to 2.3 min (144 k-points, spin-polarised, light settings) on 4 vCPUs (Intel Xeon), summing to 6.7 min.", "r²SCAN single point, 3 runs (36 atoms, 72 k-points, spin-polarised, light settings): 22 to 39 s each on 16 vCPUs (AMD EPYC), summing to 98 s.", "r²SCAN single point (36 atoms, 72 k-points, spin-polarised, light settings): 4 s on one H100 GPU.", "r²SCAN relaxation (18 atoms, 192 k-points, 5 steps): 33 s on 4 vCPUs (AMD EPYC).", "r²SCAN single point with band energies (18 atoms, 216 k-points, bands at 298 k-points): 18 s on 16 vCPUs (AMD EPYC).", "Together these used 61 vCPU-minutes and 4 s of an H100."]}}